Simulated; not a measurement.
{"formula": "AgScP2Se6", "space_group": "P-31c", "property": "lattice thermal conductivity", "of": {"temperature_K": 600}, "method": {"name": "the phonons' Boltzmann equation with three-phonon, four-phonon and isotope scattering, and wave-like tunnelling between branches, on forces from r²SCAN+rVV10", "program": "The DFT code, phono3py 4.13 and FourPhonon 1.3, with our own scripts for the force constants", "known_error": "In our tests near 300 K, some in PBEsol, crystals that were too anharmonic for this method or had imaginary modes came out at 0.3 to 4 times the measured value."}, "notes": ["The crystal is taken as perfectly ordered, and any mixing of its elements on one kind of site, as in a solid solution, would usually lower the conductivity, and greatly if their masses differ widely.", "Wavevectors q are in the reciprocal axes of the conventional cell.", "The remaining notes are on the crystal's structure and ground state.", "r²SCAN+rVV10 puts Cu's and Ag's filled d levels too high, so such a compound's gap is typically 0.6 to 1.1 eV too narrow, and can close."], "caution": "Some of these results are doubtful; see the notes after them.", "structure": {"cell": {"a": 6.465, "c": 13.42}, "sites": [["Ag", "2c", "1/3", "2/3", 0.25], ["Sc", "2a", 0, 0, 0.25], ["P", "4f", "1/3", "2/3", 0.6668], ["Se", "12i", 0.0212, 0.3308, 0.6194]], "relaxed_in": "r²SCAN+rVV10", "starting_structure": "a calculated one from the Materials Project"}, "values": {"conductivity_W_per_m_K": null}, "ground_state": {"method": "r²SCAN+rVV10", "program": "dft", "energy_above_hull_meV_per_atom": 0, "magnetic_order": "none"}, "notes_on_the_results": {"notes": ["The conductivity isn't settled, since at 600 K the calculated widths of its phonons are on average 35.4% of their frequencies, counting none as over 100%, and we trust this perturbation theory only up to 8%. Without four-phonon scattering, whose calculated rates are unsure once they are so high, the mean width would be 19.1%. The fitted force constants give no imaginary phonon.", "Much of the heat would pass by tunnelling between modes, which this method overestimates in a crystal of weakly bound layers, chains or molecules. The solution itself came to 0.30 W/(m K), as a mean over directions. That and the figures below may be far off, and count as no values. In our tests, crystals that were too anharmonic mostly came out at 0.4 to 0.9 times their measured conductivities, but CuI at 4 times. The force constants were fitted to the forces in 70 randomly displaced supercells, with Born charges found by perturbation theory with r²SCAN.", "By direction, the solution came to 0.34 W/(m K) in the plane of a and b, and 0.21 along c. The lowest isn't settled, since much of it is tunnelling between modes, which this method overestimates across weakly bound layers or chains.", "The heat capacity is 1.66 MJ/(m³ K). In displacements as large as classical thermal motion's, the cubic forces are 25% of the harmonic ones. The strongest bonds set that figure, which says little of a loosely held atom. Over all the modes, most of which carry little heat, the phonons' widths are on average 35.4% of their frequencies, and would be 19.1% without four-phonon scattering. Four-phonon collisions make 43% of the scattering of those that carry the heat.", "Half of the heat is carried by phonons below 46 cm⁻¹, and nine tenths below 438, in a spectrum that reaches 481 and whose widest gap runs from 325 to 434. Half is carried by free paths of over 0.79 nm, in modes that hold 0.89% of the heat capacity. Half is carried by phonons that are faster than 1.4 km/s, and half by those that live longer than 0.85 ps. These medians follow whichever modes still carry the heat, so more scattering can raise them.", "By frequency, in steps of 50 cm⁻¹ from zero, the shares of the heat are 51, 14, 7, 3, 9, 4, 2, 0 and 8%, with 3% above 450. By branch, counted from the lowest at each wavevector, the first 6 carry 25, 16, 5, 2, 1 and 0%, and the other 54 together 51%.", "These are the 8 modes with the largest shares of the heat on this mesh of 405 wavevectors, each with its number of equivalent wavevectors, its frequency, speed and lifetime, and their joint share: branch 1 at q = (1/9, 0, 1/5), ×12, 14 cm⁻¹, 1.7 km/s, 7.0 ps, 10.2%; branch 1 at q = (1/9, 0, 0), ×6, 10 cm⁻¹, 1.5 km/s, 11 ps, 8.0%; branch 2 at q = (1/9, 0, 1/5), ×12, 16 cm⁻¹, 1.9 km/s, 3.3 ps, 6.0%; branch 2 at q = (1/9, 0, 0), ×6, 14 cm⁻¹, 1.9 km/s, 4.3 ps, 5.3%; branch 3 at q = (0, 0, 1/5), ×2, 13 cm⁻¹, 2.4 km/s, 9.0 ps, 4.3%; branch 1 at q = (0, 0, 1/5), ×2, 7 cm⁻¹, 1.4 km/s, 14 ps, 2.3%; branch 2 at q = (0, 0, 1/5), ×2, 7 cm⁻¹, 1.4 km/s, 14 ps, 2.3%; branch 1 at q = (1/9, 0, 2/5), ×12, 19 cm⁻¹, 1.6 km/s, 1.7 ps, 1.7%. The modes nearest Γ also stand for the longer waves that the mesh misses, so their shares, and those of the lowest frequencies, depend on the mesh. The four-phonon rates are sampled at random, so the lifetime and share of a mode that is scattered mostly that way can be far off.", "It would be 31% higher without four-phonon scattering, the same with one isotope of each element, and the same by relaxation times. Tunnelling between modes gives 74% of it, or 0.22 W/(m K), which is left out of the shares of the heat above. Our own correction for the longest sound waves, which phono3py's mesh samples poorly, gives 4% of the conductivity. In grains of 100 nm, whose walls scatter every phonon, it is 0.29 W/(m K), or 97% as much. Of the heat in those grains, tunnelling aside, half is carried below 52 cm⁻¹ and nine tenths below 441, and the lowest three branches carry 42%. Tunnelling isn't calculated again for the mean values without four-phonon scattering, with one isotope of each element and in grains, but is held at 0.22 W/(m K).", "By the fitted force constants, the lowest optical mode at Γ is 24 cm⁻¹, moving the atoms mostly perpendicular to c, with 51% of its kinetic energy on Se and 38% on Ag; and the lowest mode of the waves that double the cell, at A, is 17 cm⁻¹, moving the atoms mostly perpendicular to c, with 63% of its kinetic energy on Se and 23% on Ag. Under 40 cm⁻¹ the fit can be off by tens of cm⁻¹, and can hide a weak instability.", "At 600 K its phonons are strongly damped. Heat then also shifts their frequencies, which is left out, and can change the value by a third or more.", "A separate calculation of its harmonic spectrum, by frozen waves, found no imaginary mode at its own wavevectors."]}, "run_times": {"this_property": ["Drawing of randomly displaced supercells: 2 s on 4 vCPUs (AMD EPYC).", "r²SCAN+rVV10 single point, 74 runs: from 16 s (60 atoms, 6 k-points) to 76 s (100 atoms, 6 k-points) on 16 vCPUs, summing to 42 min.", "r²SCAN DFPT permittivity and Born charges with their ground state (20 atoms, 48 k-points, further k-points of its own for the field's response): 80 s on 16 vCPUs (AMD EPYC).", "phono3py and FourPhonon, phonon Boltzmann transport with three-phonon scattering and randomly sampled four-phonon processes, after a fit of force constants to given forces (20 atoms, 405 three-phonon q-points): 5.0 min on 16 vCPUs (AMD EPYC).", "Together these used 13 vCPU-hours."]}}